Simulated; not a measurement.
{"formula": "SnS2", "space_group": "Fd-3m", "property": "Seebeck coefficient against doping and temperature", "of": {"carriers": "electrons"}, "method": {"name": "Boltzmann equation at a constant relaxation time, on HSE06's bands with spin–orbit coupling, as our own script fitted them to its levels and r²SCAN's", "program": "The DFT code and BoltzTraP2 26.3.1"}, "notes": ["BoltzTraP2 interpolated the bands from 216 k-points that symmetry leaves distinct, and misses further points near the edges by about 5 meV.", "Each mass is that of one parabolic band with as many electrons and the same conductivity or Seebeck coefficient.", "While one sign of carrier conducts, the coefficient depends on how the relaxation time changes with energy, and not on its length. The second set of values has scattering in proportion to the density of states, which in doped crystals missed measurements by more, nearly always falling short, and sometimes had the wrong sign.", "The highest power factor is sought among the dopings of 10¹⁷ to 10²¹ per cm³ that give the coefficient the carriers' own sign, and leave the Fermi level within 0.5 eV of the gap.", "Doping only moves the Fermi level in the static crystal's bands, which is crude at 10²¹ per cm³. Phonon drag and polarons are left out, and whether the crystal can be so doped or so heated isn't calculated.", "The remaining notes are on the crystal's structure and ground state.", "The gap in r²SCAN is typically 20 to 30% too narrow, by our tests."], "caution": "Some of these results are doubtful; see the notes after them.", "structure": {"origin_choice": 2, "cell": {"a": 10.44}, "sites": [["Sn", "16c", 0, 0, 0], ["S", "32e", 0.2469, 0.2469, 0.2469]], "relaxed_in": "r²SCAN", "starting_structure": "a calculated one from the Materials Project"}, "values": {"net_doping_per_cm3": [1e+18, 1e+19, 1e+20, 1e+21], "seebeck_coefficient_microvolt_per_K": {"300 K": [-484, -289, -116, -28], "600 K": [-574, -377, -189, -57], "900 K": [-627, -430, -237, -84]}, "seebeck_coefficient_with_scattering_by_density_of_states_microvolt_per_K": {"300 K": [-426, -236, -83, -12], "600 K": [-522, -326, -145, -27], "900 K": [-575, -377, -188, -42]}, "conductivity_over_relaxation_time_1e18_per_ohm_m_s": {"300 K": [0.064, 0.64, 6.3, 54], "600 K": [0.062, 0.62, 6.1, 53], "900 K": [0.06, 0.6, 5.9, 52]}, "fermi_level_above_the_conduction_band_bottom_eV": {"300 K": [-0.07, -0.01, 0.08, 0.37], "600 K": [-0.21, -0.09, 0.06, 0.36], "900 K": [-0.37, -0.19, 0.01, 0.35]}, "conductivity_mass_in_electron_masses": {"300 K": [0.44, 0.44, 0.45, 0.52], "600 K": [0.45, 0.45, 0.46, 0.53], "900 K": [0.47, 0.47, 0.48, 0.54]}, "seebeck_mass_in_electron_masses": {"300 K": [0.93, 0.93, 0.93, 0.94], "600 K": [0.93, 0.94, 0.94, 0.96], "900 K": [0.94, 0.94, 0.94, 0.97]}, "highest_power_factor_over_relaxation_time_1e10_W_per_m_K2_s": {"300 K": 8.6, "600 K": 23, "900 K": 41}, "doping_at_that_power_factor_per_cm3": {"300 K": 8e+19, "600 K": 2e+20, "900 K": 4e+20}, "seebeck_coefficient_at_that_power_factor_microvolt_per_K": {"300 K": -134, "600 K": -137, "900 K": -140}, "gap_of_these_bands_eV": 2.07}, "ground_state": {"method": "r²SCAN", "program": "dft", "energy_above_hull_meV_per_atom": 0, "magnetic_order": "none"}, "notes_on_the_results": {"notes": ["The bands are r²SCAN's, corrected by a fit to HSE06's own levels at 47 k-points. Near the edges the fit misses a point that is left out of it by about 8 meV, on average.", "The bands have a gap of 2.07 eV, against a gap of 1.53 eV in r²SCAN with spin–orbit coupling.", "Within 0.3 eV of their bottom, the conduction bands have minima at Γ (one valley, shared by 3 bands). Near the valence band's top the fit misses one of HSE06's own levels by 33 meV."], "on_the_method": {"known_error": "In our only tests with gaps over 1 eV in r²SCAN, on three oxides and TiCoSb, whose gaps reach 2.2 eV, it fell short of all 14 measured coefficients, typically by a third."}}, "run_times": {"this_property": ["r²SCAN+SOC single point with band energies, 5 runs (12 atoms, 3×3×3 k-mesh): from 9 s (bands at 10 k-points) to 28 s (bands at 83 k-points) on 16 vCPUs (AMD EPYC), summing to 81 s.", "r²SCAN+SOC single point with band energies, 2 runs (12 atoms, 3×3×3 k-mesh): 8 s (bands at 3 k-points) and 10 s (bands at 4 k-points) on 4 vCPUs (AMD EPYC).", "Gaussian-process model of a hybrid's correction to the bands, 4 runs: 2 to 3 s each on 4 vCPUs (AMD EPYC), summing to 10 s.", "HSE06+SOC single point with band energies, 3 runs (12 atoms, 16 k-points, light settings): from 66 s (bands at 13 k-points) to 5.1 min (bands at 18 k-points) on 16 vCPUs, summing to 7.7 min.", "BoltzTraP2, band interpolation and Boltzmann transport (12 atoms, 15 bands, 216 irreducible k-points): 9 s on 4 vCPUs (AMD EPYC).", "BoltzTraP2, band interpolation and search for valleys (12 atoms, 15 bands, 216 irreducible k-points): 11 s on 4 vCPUs (AMD EPYC).", "Together these used 2.5 vCPU-hours."]}}